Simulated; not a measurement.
{"formula": "ScV2O6", "space_group": "Cm", "property": "surface energy and band edges", "of": {"face": "(0 0 1)", "terminations": ["O, with V at 0.13 Å beneath it as cut", "O, with V at 0.37 Å, O at 0.74 Å and O at 1.83 Å beneath it as cut"]}, "method": {"name": "r²SCAN+U (U = 1 eV on V) on a slab", "program": "dft"}, "notes": ["The cut breaks 23.3 V–O (2.03 to 2.33 Å) bonds per nm², for the two new faces together.", "The slab's two sides differ, so its energy and stress are their means, and any pair of numbers is in the order of the terminations.", "With a U, the d or f electrons at a face may have several states, and no other was sought.", "The slab is bare and stoichiometric. A learned potential (PET-OMat) chose its cut.", "The remaining notes are on the crystal's structure and ground state.", "r²SCAN+U can choose the wrong magnetic order, or give one to a crystal that really has none.", "A U can give moments to a compound with one d electron that really has none, as it does the metal SrVO₃, and VO₂, whose ions really pair."], "caution": "Some of these results are doubtful; see the notes after them.", "structure": {"cell": {"a": 9.473, "b": 3.617, "c": 6.552, "beta": 115.88}, "sites": [["Sc", "2a", 0, 0, 0], ["V", "2a", 0.1463, 0, 0.6026], ["V", "2a", 0.7835, 0, 0.3406], ["O", "2a", 0.2289, 0, 0.3635], ["O", "2a", 0.304, 0, 0.8501], ["O", "2a", 0.6087, 0, 0.0609], ["O", "2a", 0.6545, 0, 0.5391], ["O", "2a", 0.9271, 0, 0.2522], ["O", "2a", 0.9847, 0, 0.6646]], "relaxed_in": "r²SCAN+U (U = 1 eV on V)", "starting_structure": "a calculated one from the Alexandria database", "slab": {"atoms": 54, "thickness_A": 17.7, "surface_cell": {"a": 5.07, "b": 7.2, "gamma": 110.2}}}, "values": {"mean_surface_energy_J_per_m2": null, "ionisation_energy_eV": null, "electron_affinity_eV": null}, "ground_state": {"method": "r²SCAN+U", "program": "dft", "energy_above_hull_meV_per_atom": 54, "magnetic_order": "antiferromagnetic"}, "notes_on_the_results": {"notes": ["Those differ slightly, which adds to the error of any difference between the runs, and can by itself fail a check.", "As cut, the slab has an electric field inside, from a polar cut or from charge that passes between its sides, and it wasn't relaxed. Another termination of this face needn't have one. Such a field tilts a slab's levels, and makes its energy depend on its thickness. So its figures are unreliable, and none is given as a value."], "on_the_method": {"known_error": "None applies, since it gives no value."}}, "run_times": {"this_property": ["The learned potential PET-OMat, first guess at the structure, which DFT may not use (18 atoms): 11 s on 4 vCPUs (AMD EPYC).", "The learned potential PET-OMat, screening and relaxations of candidate slabs, 6 runs: from 11 s (at most 96 atoms) to 6.6 min (at most 96 atoms, 12 faces) on 16 vCPUs, summing to 19 min.", "r²SCAN+U single point (90 atoms, 12 k-points, spin-polarised, cell with vacuum): 31 min on 16 vCPUs (Intel Xeon).", "r²SCAN+U single point, 12 runs (spin-polarised): from 6 s (18 atoms, 72 k-points) to 11 min (90 atoms, 72 k-points, cell with vacuum) on 16 vCPUs, summing to 27 min.", "r²SCAN+U single point, out of memory (90 atoms, 77 k-points, spin-polarised, cell with vacuum): 54 s on 32 vCPUs (Intel Xeon).", "r²SCAN+U relaxation in a fixed cell, 3 runs (spin-polarised): from 73 s (18 atoms, 112 k-points, 7 steps) to 8.7 min (162 atoms, 3 k-points, cell with vacuum, 8 steps) on 16 vCPUs (Intel Xeon), summing to 15 min.", "r²SCAN+U single point with band energies, 2 runs (spin-polarised): 15 s (18 atoms, 48 k-points, bands at 1 k-point) and 16 min (162 atoms, 10 k-points, bands at 17 k-points, cell with vacuum) on 16 vCPUs (Intel Xeon).", "HSE06 single point with band energies (18 atoms, 48 k-points, bands at 4 k-points, spin-polarised): 50 s on 16 vCPUs (AMD EPYC).", "HSE06 single point (108 atoms, 3 k-points, spin-polarised, cell with vacuum): 2.9 h on 32 vCPUs (Intel Xeon).", "Together these used 121 vCPU-hours.", "These runs were for 4 cuts of its faces together."]}}